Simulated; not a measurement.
{"formula": "Cs3YBi2S6", "space_group": "C2/m", "property": "relaxed structure and formation energy", "method": {"name": "r²SCAN+rVV10", "program": "dft"}, "notes": ["A learned potential took the relaxation's first steps, and DFT finished it. No distortion of lower symmetry was looked for, except any that an order of spins or orbitals brings, so the crystal may be unstable against one.", "The values with spin–orbit coupling rest on a further run, with no atom moved. All the others leave it out. In our tests on four compounds of Pb, formation energies lay 0.12 eV per atom below measured enthalpies on average without the coupling, and 0.03 below with it.", "The hull is built from a list of measured and predicted phases of these elements, in the same method. Most of those were relaxed by a learned potential and then loosely by DFT, which in a few left the potential's cell as it was.", "In our tests the cohesive energies of 22 transition metals missed by 0.4 eV per atom on average, and a compound carries its elements' errors in proportion.", "Without spin–orbit coupling, which lowers free atoms of Tl, Pb, Bi and Po, the cohesive energy is too high.", "A label such as Cs1 counts that element's sites, in the structure's order.", "Our list of phases has no other structure of this formula, so none was compared.", "Without spin–orbit coupling, the gap in r²SCAN+rVV10 of a compound of Pb, Bi or Po can be far wider than the real one, as it is in PbTe and Bi₂Te₃.", "With spin–orbit coupling a gap in r²SCAN+rVV10 is usually too narrow, so it needn't be nearer the real one than the gap without."], "values": {"formation_energy_eV_per_atom": -1.353, "energy_above_hull_meV_per_atom": 0, "cohesive_energy_eV_per_atom": 3.87, "band_gap_eV": 2.31, "gap_is_direct": true, "least_direct_gap_eV": 2.31, "density_g_per_cm3": 5.13, "volume_Å3_per_atom": 29.64, "magnetic_order": "none", "formation_energy_with_spin_orbit_eV_per_atom": -1.293, "band_gap_with_spin_orbit_eV": 1.77, "least_direct_gap_with_spin_orbit_eV": 1.77, "dimensions_of_bonding": 3, "is_polar": false, "nearest_neighbours_Å": {"Y–S": 2.77, "Bi–S": 2.85, "Cs–S": 3.44}, "neighbours": {"Cs1": "6 S (4 at 3.44 and 2 at 3.49 Å)", "Cs2": "6 S (2 at 3.44, 2 at 3.45 and 2 at 3.48 Å)", "Y": "6 S (4 at 2.77 and 2 at 2.78 Å) [YS₆ octahedron, angles 87 to 93°]", "Bi": "6 S at 2.85 Å [BiS₆ octahedron, angles 84 to 95°]", "S1": "1 Y at 2.78 Å, 2 Bi at 2.85 Å and 3 Cs (2 at 3.45 and 1 at 3.49 Å)", "S2": "1 Y at 2.77 Å, 2 Bi at 2.85 Å and 3 Cs (2 at 3.44 and 1 at 3.48 Å)"}, "lowest_mixture_of_other_formulas": [{"formula": "CsBiS2", "space_group": "R-3m", "share_of_atoms": 0.667, "formation_energy_eV_per_atom": -0.935, "structure_is_by_analogy": true}, {"formula": "CsYS2", "space_group": "P6_3/mmc", "share_of_atoms": 0.333, "formation_energy_eV_per_atom": -2.181, "structure_is_by_analogy": true}], "energy_above_that_mixture_meV_per_atom": -3}, "structure": {"cell": {"a": 7.159, "b": 12.4, "c": 8.362, "beta": 106.59}, "sites": [["Cs", "2a", 0, 0, 0], ["Cs", "4g", 0, 0.3307, 0], ["Y", "2d", 0, 0.5, 0.5], ["Bi", "4h", 0, 0.1665, 0.5], ["S", "4i", 0.2376, 0, 0.6889], ["S", "8j", 0.2253, 0.3372, 0.6878]], "relaxed_in": "r²SCAN+rVV10", "before_relaxation": {"source": "a calculated one from the Alexandria database", "space_group": "C2/m", "cell": {"a": 7.27, "b": 12.59, "c": 8.408, "beta": 106.74}, "sites": [["Cs", "2a", 0, 0, 0], ["Cs", "4g", 0, 0.3311, 0], ["Y", "2d", 0, 0.5, 0.5], ["Bi", "4h", 0, 0.1665, 0.5], ["S", "4i", 0.2372, 0, 0.6871], ["S", "8j", 0.2246, 0.3374, 0.6863]]}}, "notes_on_the_results": {"notes": ["Through its 6 S, Y shares edges with 6 Bi. Through its 6 S, Bi shares edges with 3 Y and 3 Bi. That count leaves out Cs.", "The formation energy is relative to bcc Cs, hcp Y (ferromagnetic in r²SCAN+rVV10, unlike the real metal; the moments lower that metal by about 40 meV per Y atom), rhombohedral Bi and orthorhombic S₈.", "The relaxed crystal is itself among the listed phases, one from Alexandria.", "No moments survive from a start with parallel spins.", "The band gap is direct, at the zone-boundary point k = (0, 0, 0.5). The valence bands are as high at a point near k = (0.07, 0, −0.31), to within 0.01 eV. Here k is in the reciprocal axes of the conventional cell."], "on_the_method": {"known_error": "On compounds with a large volume per atom in our tests, it missed measured formation enthalpies by 0.06 eV per atom and volumes by 1.7% on average. Its competing phases and elements may have used any of our builds. Put on one zero, their energies agreed within 0.13 meV per atom in nine of ten, but about one magnetic run in fifty ended in another state."}}, "run_times": {"relaxation_and_ground_state": ["The learned potential PET-MAD, first guess at the structure, which DFT may not use (12 atoms): 11 s on 4 vCPUs (AMD EPYC).", "r²SCAN+rVV10 single point, 2 runs (12 atoms): 13 s (3×3×3 k-mesh) and 15 s (24 k-points, spin-polarised) on 4 vCPUs (Intel Xeon).", "r²SCAN+rVV10 single point (12 atoms, 108 k-points): 9 s on 16 vCPUs (Intel Xeon).", "r²SCAN+rVV10 relaxation (12 atoms, 24 k-points, 5 steps): 15 s on 16 vCPUs (Intel Xeon).", "r²SCAN+rVV10 single point with band energies, 2 runs (12 atoms, 24 k-points): 5 s (bands at 32 k-points) and 9 s (bands at 76 k-points) on 16 vCPUs.", "r²SCAN+rVV10 single point with band energies (12 atoms, 24 k-points, bands at 10 k-points): 17 s on 4 vCPUs (Intel Xeon).", "r²SCAN+rVV10+SOC single point with band energies, 2 runs (12 atoms, 3×3×3 k-mesh): 8 s (with a search for the band edges over many further k-points) and 13 s (bands at 10 k-points) on 16 vCPUs (AMD EPYC).", "Together these used 19 vCPU-minutes."]}}